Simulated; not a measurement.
{"formula": "CsKGeTeS2", "space_group": "C2/m", "property": "relaxed structure and formation energy", "method": {"name": "r²SCAN+rVV10", "program": "dft"}, "notes": ["A learned potential took the relaxation's first steps, and DFT finished it. No distortion of lower symmetry was looked for, except any that an order of spins or orbitals brings, so the crystal may be unstable against one.", "The values with spin–orbit coupling rest on a further run, with no atom moved. All the others leave it out.", "The hull is built from a list of measured and predicted phases of these elements, in the same method. Most of those were relaxed by a learned potential and then loosely by DFT, which in a few left the potential's cell as it was.", "A label such as S1 counts that element's sites, in the structure's order.", "The formation energy is relative to bcc Cs, bcc K, diamond Ge, trigonal Te and orthorhombic S₈.", "Our list of phases has no other structure of this formula, so none was compared.", "The gap in r²SCAN+rVV10 is typically 20 to 30% too narrow, by our tests."], "structure": {"cell": {"a": 13.898, "b": 7.081, "c": 10.342, "beta": 127.25}, "sites": [["Cs", "4i", 0.2282, 0, 0.8546], ["K", "4i", 0.4258, 0, 0.6261], ["Ge", "4i", 0.1203, 0, 0.1821], ["Te", "4i", 0.1104, 0, 0.4174], ["S", "4g", 0, 0.2365, 0], ["S", "4i", 0.2986, 0, 0.2412]], "relaxed_in": "r²SCAN+rVV10", "before_relaxation": {"source": "a calculated one from the Open Quantum Materials Database", "space_group": "C2/m", "cell": {"a": 14.194, "b": 7.222, "c": 10.611, "beta": 127.67}, "sites": [["Cs", "4i", 0.2267, 0, 0.8505], ["K", "4i", 0.4236, 0, 0.6158], ["Ge", "4i", 0.1198, 0, 0.1796], ["Te", "4i", 0.1113, 0, 0.4133], ["S", "4g", 0, 0.2341, 0], ["S", "4i", 0.2962, 0, 0.2361]]}}, "values": {"formation_energy_eV_per_atom": -1.01, "energy_above_hull_meV_per_atom": 13, "cohesive_energy_eV_per_atom": 3.41, "band_gap_eV": 1.78, "gap_is_direct": false, "least_direct_gap_eV": 2.02, "density_g_per_cm3": 3.58, "volume_Å3_per_atom": 33.76, "magnetic_order": "none", "formation_energy_with_spin_orbit_eV_per_atom": -1.009, "band_gap_with_spin_orbit_eV": 1.72, "least_direct_gap_with_spin_orbit_eV": 1.85, "dimensions_of_bonding": 3, "is_polar": false, "nearest_neighbours_Å": {"Ge–S": 2.16, "Ge–Te": 2.52, "K–S": 3.19, "Cs–S": 3.49}, "neighbours": {"Cs": "5 S (1 at 3.49, 2 at 3.62 and 2 at 3.63 Å) and 2 Te at 3.75 and 3.76 Å", "K": "4 S (1 at 3.19, 1 at 3.23 and 2 at 3.83 Å) and 3 Te (1 at 3.52 and 2 at 3.57 Å) [distorted KS₄Te₃ pentagonal bipyramid]", "Ge": "3 S (1 at 2.16 and 2 at 2.31 Å) and 1 Te at 2.52 Å [GeS₃Te tetrahedron, angles 93 to 117°]", "Te": "1 Ge at 2.52 Å, 3 K (1 at 3.52 and 2 at 3.57 Å) and 2 Cs at 3.75 and 3.76 Å", "S1": "2 Ge at 2.31 Å (87° apart), 2 Cs at 3.62 Å and 2 K at 3.83 Å", "S2": "1 Ge at 2.16 Å, 2 K at 3.19 and 3.23 Å and 3 Cs (1 at 3.49 and 2 at 3.63 Å)"}, "shortest_distances_of_other_pairs_Å": {"Ge–Ge": 3.18, "K–Ge": 3.94}, "lowest_mixture_of_other_formulas": [{"formula": "CsKGeS3", "space_group": "C2/m", "share_of_atoms": 0.667, "formation_energy_eV_per_atom": -1.138, "structure_is_from": "OQMD"}, {"formula": "Cs2GeTe4", "space_group": "Pnma", "share_of_atoms": 0.194, "formation_energy_eV_per_atom": -0.727, "structure_is_from": "the Materials Project"}, {"formula": "K3GeTe3", "space_group": "C2/c", "share_of_atoms": 0.13, "formation_energy_eV_per_atom": -0.951, "structure_is_from": "the Materials Project"}, {"formula": "Ge", "share_of_atoms": 0.009}], "energy_above_that_mixture_meV_per_atom": 13}, "notes_on_the_results": {"notes": ["Through its 1 Te and 3 S, Ge shares an edge with 1 Ge. That count leaves out Cs and K.", "No moments survive from a start with parallel spins.", "The band gap is indirect, from the zone-boundary point k = (1, 0, 0) to the zone-boundary point k = (1, 0, −0.5). The least direct gap lies at a point near k = (1, 0, −0.33). Here k is in the reciprocal axes of the conventional cell."], "on_the_method": {"known_error": "On compounds with a large volume per atom in our tests, it missed measured formation enthalpies by 0.06 eV per atom and volumes by 1.7% on average. Its competing phases and elements may have used any of our builds. Put on one zero, their energies agreed within 0.13 meV per atom in nine of ten, but about one magnetic run in fifty ended in another state."}}, "run_times": {"relaxation_and_ground_state": ["The learned potential PET-MAD, first guess at the structure, which DFT may not use (12 atoms): 12 s on 4 vCPUs (AMD EPYC).", "r²SCAN+rVV10 single point, 2 runs (12 atoms): 15 s (18 k-points) and 35 s (24 k-points, spin-polarised) on 4 vCPUs (Intel Xeon).", "r²SCAN+rVV10 single point (12 atoms, 108 k-points): 11 s on 16 vCPUs (Intel Xeon).", "r²SCAN+rVV10 relaxation (12 atoms, 24 k-points, 6 steps): 10 s on 16 vCPUs (Intel Xeon).", "r²SCAN+rVV10 single point with band energies, 2 runs (12 atoms, 30 k-points): 7 s (bands at 21 k-points) and 18 s (bands at 63 k-points) on 16 vCPUs.", "r²SCAN+rVV10+SOC single point with band energies (12 atoms, 18 k-points, bands at 12 k-points): 14 s on 16 vCPUs (Intel Xeon).", "Together these used 20 vCPU-minutes."]}}